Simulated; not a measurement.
{"formula": "TmPtSi", "space_group": "Pnma", "property": "surface energy and work function", "of": {"face": "(0 0 1)", "termination": "PtSi, with Tm at 0.85 Å beneath it as cut"}, "method": {"name": "r²SCAN on a slab", "program": "our DFT code", "known_error": "In our r²SCAN tests, work functions were 0.2 eV too low on average and up to 0.7 (37 faces of 16 crystals), and five elements' mean surface energies within 21% of measurement; compounds' are untested."}, "notes": ["The surface stress is rough: in our test on one face of a metal, it went from 0.8 to 1.9 N/m with the mesh and the thickness.", "The slab is bare and stoichiometric. A learned potential (PET-OMat) chose its cut and starting positions, from which r²SCAN relaxed it. A reconstruction may have been missed, and no other thickness was tried.", "The values leave out spin–orbit coupling.", "The remaining notes are on the crystal's structure and ground state.", "A real form can lie above another if it is made at high pressure or temperature. DFT can also misrank two forms, as r²SCAN puts rutile above anatase, and hcp Co above bcc.", "Tm is calculated as trivalent, with its 4f electrons held in the core, so their moment and levels are left out. Its PAW file is pslibrary's, regenerated with an added f projector that was set by agreement with VASP.", "The ground state's values with spin–orbit coupling are our DFT code's without it, plus the changes that VASP finds in r²SCAN, since our DFT code can't add it with our PAW files that hold 4f electrons in the core."], "caution": "The crystal's structure or ground state is in some doubt; see the notes after the results.", "values": {"surface_energy_J_per_m2": 1.88, "work_function_eV": 4.56, "tensile_surface_stress_averaged_over_directions_N_per_m": 2.0, "outer_atoms_move_out_from_slab_middle_A": {"Si": -0.03, "Pt": -0.3}}, "structure": {"cell": {"a": 6.885, "b": 4.233, "c": 7.392}, "sites": [["Tm", "4c", 0.0036, 0.25, 0.2018], ["Pt", "4c", 0.2986, 0.25, 0.9151], ["Si", "4c", 0.1876, 0.25, 0.5888]], "relaxed_in": "r²SCAN", "starting_structure": "a calculated one from the Materials Project", "slab": {"atoms": 24, "thickness_A": 14.8, "surface_cell": {"a": 4.23, "b": 6.89, "gamma": 90.0}}}, "ground_state": {"method": "r²SCAN", "program": "our DFT code", "energy_above_hull_meV_per_atom": 6, "magnetic_order_without_4f_moments": "none"}, "notes_on_the_results": {"notes": ["The cut breaks 13.7 Pt–Si (2.48 Å), 13.7 Tm–Pt (2.94 to 3.16 Å), 13.7 Tm–Si (3.06 to 3.13 Å) and 6.9 Tm–Tm (3.66 Å) bonds per nm², for the two new faces together.", "The remaining notes are on the crystal's structure and ground state.", "The crystal lies 6 meV per atom above another structure of this formula, one built by analogy with a form of YPdSi, in space group Pmmn."]}, "run_times": {"this_property": ["The learned potential PET-OMat, first guess at the structure, which DFT may not use (12 atoms): 7 s on 4 vCPUs (AMD EPYC).", "The learned potential PET-OMat, screening and relaxations of candidate slabs, 3 runs (at most 112 atoms): from 34 s (1 face) to 3.0 min (14 faces) on 16 vCPUs, summing to 4.2 min.", "Our DFT code, r²SCAN relaxation in a fixed cell, 4 runs (cell with vacuum): from 16 s (24 atoms, 54 k-points, 5 steps) to 66 s (24 atoms, 45 k-points, 5 steps) on 16 vCPUs, summing to 2.4 min.", "Our DFT code, r²SCAN single point, 7 runs: from 9 s (12 atoms, 936 k-points) to 81 s (24 atoms, 104 k-points, cell with vacuum) on 16 vCPUs, summing to 3.9 min.", "Together these used 2.8 vCPU-hours.", "These runs were for 4 cuts of its faces together."]}}